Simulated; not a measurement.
{"formula": "HgZrSe2", "space_group": "R-3m", "property": "electric field gradients and quadrupole couplings", "method": {"name": "r²SCAN+rVV10", "program": "dft", "known_error": "These runs use's own PAW data, which differ from the ground state's."}, "notes": ["The gradients are for atoms at rest. Vzz is the tensor's principal value of largest size. A coupling is the size of eQVzz/h, for the isotope's tabulated quadrupole moment Q (Stone, IAEA, INDC(NDS)-0833, 2021).", "Spin–orbit coupling is left out, which can move the gradients at and beside Hg. In our tests it moved some heavy elements' by next to nothing, and Bi's in Bi₂Se₃ by over half.", "We haven't compared a gradient at Hg with measurement, so the known error doesn't cover it."], "caution": "The crystal's structure or ground state is in some doubt; see the notes after the results.", "structure": {"cell": {"a": 3.749, "c": 26.48}, "sites": [["Hg", "3a", 0, 0, 0], ["Zr", "3b", 0, 0, 0.5], ["Se", "6c", 0, 0, 0.2268]], "relaxed_in": "r²SCAN+rVV10", "starting_structure": "a calculated one from the Alexandria database"}, "values": {"sites": {"Hg": {"Vzz_1e21_V_per_m2": -0.14, "asymmetry": 0.0, "Vzz_axis": "along c", "isotope": "201Hg", "quadrupole_coupling_size_MHz": 1.31, "highest_NQR_line_MHz": 0.653}, "Zr": {"Vzz_1e21_V_per_m2": -2.53, "asymmetry": 0.0, "isotope": "91Zr", "quadrupole_coupling_size_MHz": 10.7, "highest_NQR_line_MHz": 3.22}, "Se": {"Vzz_1e21_V_per_m2": 2.11, "asymmetry": 0.0}}}, "ground_state": {"method": "r²SCAN+rVV10", "program": "dft", "energy_above_hull_meV_per_atom": 42, "magnetic_order": "none"}, "notes_on_the_results": {"notes": ["The remaining notes are on the crystal's structure and ground state.", "The crystal's strongest bonds, judged by their lengths, formed layers before its relaxation, and now form a three-dimensional network.", "In r²SCAN+rVV10, a gap as narrow as this crystal's is often half the real one, or less."]}, "run_times": {"this_property": ["r²SCAN+rVV10 single point with electric field gradients (4 atoms, 432 k-points): 16 s on 4 vCPUs (Intel Xeon)."]}}